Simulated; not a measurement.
{"formula": "ZnP2S6", "space_group": "C2/c", "property": "point defect", "of": {"defect": "In on Zn's site"}, "method": {"name": "HSE06 supercell at one k-point, with the atoms held where r²SCAN left them after a search in PBEsol, and corrected for its size", "program": "VASP 6.6.1, with our DFT code for the band gap and the permittivities, and pydefect 0.10.1 for the correction"}, "notes": ["Charges from +1 to −3 were calculated, in a supercell of 54 atoms whose images lie 11.2 Å apart. There, at one mean-value k-point, away from Γ, VASP relaxed 19 defect structures with PBEsol, and then, with r²SCAN, the best at each charge that the defect held. A relaxation stops, often at its first step in the second functional, once it is predicted to gain under 4 meV more in the first or 8 meV in the second, and that gain is counted. One that runs out of steps may have up to 50 meV left. The size correction (after Kumagai and Oba) uses a static permittivity of 7.5 to 10.8 by axis.", "Only the nearest neighbours are listed, so longer bonds may be left out.", "The remaining notes are on the crystal's structure and ground state.", "The gap in r²SCAN is typically 20 to 30% too narrow, by our tests."], "caution": "Some of these results are doubtful; see the notes after them.", "structure": {"cell": {"a": 12.508, "b": 12.54, "c": 5.671, "beta": 116.63}, "sites": [["Zn", "4e", 0, 0.2132, 0.25], ["P", "8f", 0.219, 0.4152, 0.3005], ["S", "8f", 0.1067, 0.0864, 0.5923], ["S", "8f", 0.1299, 0.2854, 0.1034], ["S", "8f", 0.1515, 0.44, 0.5793]], "relaxed_in": "r²SCAN", "starting_structure": "a calculated one from the Alexandria database"}, "values": {"host_band_gap_eV": 3.04, "stable_charges": [1, -1, -3], "transition_levels": [{"charges": "+1/-1", "above_valence_band_eV": 1.87, "below_conduction_band_eV": 1.18}, {"charges": "-1/-3", "above_valence_band_eV": 2.14, "below_conduction_band_eV": 0.91}]}, "ground_state": {"method": "r²SCAN", "program": "our DFT code", "energy_above_hull_meV_per_atom": 45, "magnetic_order": "none"}, "notes_on_the_results": {"notes": ["VASP then ran HSE06 on five of the defect's structures and on the perfect cell, with the atoms held. Those are the states that were stable in r²SCAN or might become so, and the hybrid hasn't tested any other charge. The valence-band top is the perfect cell's highest level, moved by r²SCAN's step from its k-point to the true top, and the gap of 3.0 eV is HSE06's by our DFT code.", "As the Fermi level rises through the gap, the defect's charge goes from +1 to −1, then −3. (+1/−1) lies 1.87 eV above the valence-band top and 1.18 eV below the conduction-band bottom. It takes more than one electron at once (negative U), and there the charge 0 lies 0.17 eV higher. (−1/−3) lies 2.14 eV above the valence-band top and 0.91 eV below the conduction-band bottom. It takes more than one electron at once (negative U), and there the charge −2 lies 0.33 eV higher.", "Counting from the valence-band top, the study from r²SCAN's energies, in the same gap, has (+1/−1) at 1.84 eV; (−1/−3) at 2.11 eV.", "At a charge of +1, it has 4 S at 2.44 to 2.51 Å, where Zn had 4 S at 2.32 to 2.40 Å. At a charge of −1, it has 5 S at 2.51 to 2.64 Å, where Zn had 4 S at 2.32 to 2.40 Å, and lies 0.3 Å off the site, and 2 S atoms have moved 0.7 to 0.9 Å off their sites. At a charge of −3, it has 6 S at 2.54 to 2.69 Å, where Zn had 4 S at 2.32 to 2.40 Å, and lies 0.3 Å off the site, and 2 S atoms have moved 0.8 to 1.0 Å towards the defect's site.", "At a charge of −3 at least one starting structure didn't settle, or rearranged the whole cell, and is left out.", "HSE06 often makes so wide a gap too narrow, by a few tenths of an eV or, in the widest, by over 2 eV, so levels may lie further from one edge or both than is given, and one just inside the true gap may be missed."], "on_the_method": {"known_error": "Twenty donors' levels were 0.13 eV from measured ones on average, but the eight deeper than 0.1 eV were 0.3 off and the worst 1.2."}}, "run_times": {"this_property": ["Our DFT code, r²SCAN single point (18 atoms, 24 k-points): 16 s on 4 vCPUs (Intel Xeon).", "Our DFT code, HSE06 single point with band energies (18 atoms, 24 k-points, bands at 3 k-points): 69 s on 16 vCPUs (AMD EPYC).", "Our DFT code, r²SCAN single point with band energies (18 atoms, 45 k-points, bands at 4 k-points): 18 s on 4 vCPUs (Intel Xeon).", "Our DFT code, r²SCAN DFPT Γ-point phonons, permittivity and Born charges with their ground state (18 atoms, 45 k-points, further k-points of its own for the field's response): 35 s on 16 vCPUs (AMD EPYC).", "pydefect, finite-size charge corrections, 24 runs: 2 to 3 s each on 4 vCPUs (AMD EPYC), summing to 54 s.", "Its runs, timed or not, include those on the perfect crystal, and the semilocal search for the defect's structures."]}}